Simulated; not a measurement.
{"formula": "Sr2ZnO3", "space_group": "Pnma", "property": "surface energy and band edges", "of": {"face": "(1 0 1)", "termination": "Zn, with O at 0.43 Å beneath it as cut"}, "method": {"name": "r²SCAN on a slab, with HSE06 for the band edges that are marked so", "program": "dft", "known_error": "In our tests on ten faces, ionisation energies were on average 0.4 eV off in HSE06 and 0.8 in r²SCAN, and up to 1.1 and 1.7 too low (MgO), and seven faces' affinities 0.3 and 0.4 eV off on average, and up to 0.9 and 1.2; the surface energy is untested."}, "notes": ["The band edges are the crystal's own, and leave out the face's states in the gap.", "The cut parts a slightly buckled plane of atoms, and a face that ends in the whole plane can have very different values.", "The cut breaks 18.3 Sr–O (2.57 to 3.00 Å) and 3.7 Zn–O (1.96 Å) bonds per nm², for the two new faces together.", "The slab is bare and stoichiometric. A learned potential (PET-OMat) chose its cut and starting positions, from which r²SCAN relaxed it, with its middle held. A reconstruction may have been missed.", "The remaining notes are on the crystal's structure and ground state.", "The gap in r²SCAN is typically 20 to 30% too narrow, by our tests."], "structure": {"cell": {"a": 7.222, "b": 3.485, "c": 13.917}, "sites": [["Sr", "4c", 0.0912, 0.25, 0.2175], ["Sr", "4c", 0.2196, 0.25, 0.9514], ["Zn", "4c", 0.1121, 0.25, 0.6248], ["O", "4c", 0.0197, 0.25, 0.4], ["O", "4c", 0.1655, 0.25, 0.7667], ["O", "4c", 0.363, 0.25, 0.5711]], "relaxed_in": "r²SCAN", "starting_structure": "a guess, made by putting other elements into another crystal's structure, and relaxing or resizing it with learned potentials", "slab": {"atoms": 72, "thickness_A": 19.2, "surface_cell": {"a": 3.49, "b": 15.68, "gamma": 90.0}}}, "values": {"surface_energy_J_per_m2": 1.09, "ionisation_energy_eV": 5.06, "electron_affinity_eV": 1.77, "ionisation_energy_hse06_eV": 5.7, "electron_affinity_hse06_eV": 1.4, "gap_at_face_eV": 2.6, "filled_surface_states_above_valence_top_eV": 0.38, "empty_surface_states_below_conduction_bottom_eV": 0.31, "tensile_surface_stress_averaged_over_directions_N_per_m": 0.8, "outer_atoms_move_out_from_slab_middle_A": {"Zn": -0.19}}, "ground_state": {"method": "r²SCAN", "program": "dft", "energy_above_hull_meV_per_atom": 6, "magnetic_order": "none"}, "notes_on_the_results": {"notes": ["Another cut of this face gives 1.08 J/m²."]}, "run_times": {"this_property": ["The learned potential PET-OMat, first guess at the structure, which DFT may not use (24 atoms): 11 s on 4 vCPUs (Intel Xeon).", "The learned potential PET-OMat, screening and relaxations of candidate slabs, 3 runs (at most 128 atoms): from 91 s (1 face) to 5.7 min (15 faces) on 16 vCPUs, summing to 9.0 min.", "r²SCAN single point, 10 runs (cell with vacuum): from 29 s (48 atoms, 18 k-points) to 91 s (72 atoms, 12 k-points) on 16 vCPUs (Intel Xeon), summing to 8.8 min.", "r²SCAN single point, 9 runs: from 24 s (24 atoms, 36 k-points) to 44 s (48 atoms, 4 k-points, cell with vacuum) on 4 vCPUs (Intel Xeon), summing to 5.2 min.", "r²SCAN relaxation in a fixed cell, 10 runs (cell with vacuum): from 20 s (24 atoms, 15 k-points, 5 steps) to 74 s (48 atoms, 15 k-points, 5 steps) on 16 vCPUs (Intel Xeon), summing to 7.7 min.", "r²SCAN single point with band energies, 5 runs (cell with vacuum): from 67 s (48 atoms, 18 k-points, bands at 28 k-points) to 3.1 min (72 atoms, 12 k-points, bands at 23 k-points) on 16 vCPUs (Intel Xeon), summing to 11 min.", "r²SCAN single point with band energies, 2 runs (24 atoms, 24 k-points, bands at 1 k-point): 17 to 20 s each on 4 vCPUs (Intel Xeon).", "HSE06 single point, 6 runs: from 43 s (24 atoms, 24 k-points) to 82 s (48 atoms, 4 k-points, cell with vacuum) on 16 vCPUs (Intel Xeon), summing to 6.5 min.", "Together these used 12 vCPU-hours.", "These runs were for 5 cuts of its faces together."]}}